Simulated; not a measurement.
{"formula": "LaNb3O9", "space_group": "C2/m", "property": "large polarons", "method": {"name": "r²SCAN, by Fröhlich's model and Feynman's solution of it, from the band masses, the Born charges and the vibrations at Γ", "program": "dft", "known_error": "In our tests on six simple semiconductors and halides, the electrons' coupling lay within 20% of the value that follows from measurements in five (listed by Devreese, arXiv:cond-mat/0004497) and was half of it in CuCl (whose measured phonon we took from memory), and holes, edges of d or f bands and compounds of Pb, Bi or Po weren't tested."}, "notes": ["Masses are in electron masses, at the polar phonons' energy from each band edge, and α is the Fröhlich coupling. The model leaves out short-range forces, which can trap a carrier whatever its α.", "The remaining notes are on the crystal's structure and ground state.", "The gap in r²SCAN is typically 20 to 30% too narrow, by our tests."], "caution": "Some of these results are doubtful; see the notes after them.", "values": {"electron_frohlich_coupling": null, "electron_polaron_binding_meV": null, "electron_polaron_mass_m_e": null, "hole_frohlich_coupling": null, "hole_polaron_binding_meV": null, "hole_polaron_mass_m_e": null, "mean_longitudinal_polar_phonon_meV": null}, "structure": {"cell": {"a": 16.696, "b": 5.537, "c": 9.747, "beta": 125.32}, "sites": [["La", "4i", 0.1695, 0, 0.0001], ["Nb", "4i", 0.0885, 0, 0.2489], ["Nb", "4i", 0.2412, 0, 0.7294], ["Nb", "4i", 0.4287, 0, 0.2601], ["O", "2a", 0, 0, 0], ["O", "2d", 0, 0.5, 0.5], ["O", "4i", 0.166, 0, 0.4947], ["O", "4i", 0.324, 0, 0.0041], ["O", "8j", 0.0093, 0.2386, 0.7679], ["O", "8j", 0.1641, 0.2432, 0.2298], ["O", "8j", 0.1734, 0.2488, 0.768]], "relaxed_in": "r²SCAN", "starting_structure": "a calculated one from the Materials Project"}, "ground_state": {"method": "r²SCAN", "program": "dft", "energy_above_hull_meV_per_atom": 26, "magnetic_order": "none"}, "notes_on_the_results": {"notes": ["A vibration at Γ is imaginary, at 65i cm⁻¹, so the crystal would distort. That vibration's kinetic energy is 80% O and 18% La.", "ε∞ is 5.40. What follows is for the undistorted crystal, and leaves out any vibration that stays imaginary with the long wave's own field. By the others, 1/ε∞ − 1/ε₀, as a mean over directions, is 0.183. The longitudinal polar modes that screen most lie between 51 and 117 meV. Of all this, only ε∞ counts as a value.", "Electrons: the conductivity mass is 0.55, and α uses ⟨√m⟩² = 0.68. Summed over the polar modes, α is 1.96, and with a mean phonon of 85 meV the length √(ħ/2mω) is 8.1 Å. The polaron is bound by 170 meV, and its mass is 0.88. With the band's anisotropy, the coupling is taken to add to the polaron's mass as α = 2.34 would in a round band. By direction and band, the masses run from about 0.39 to 3.8 or more, so one mass stands for them only roughly. None of these numbers for the electrons counts as a value, since the crystal would distort.", "Holes: the conductivity mass is 1.5, and α uses ⟨√m⟩² = 2.4. Summed over the polar modes, α is 3.67, and with a mean phonon of 84 meV the length √(ħ/2mω) is 4.4 Å. The polaron is bound by 325 meV, and its mass is 3.7. By direction and band, the masses run from about 1.3 to 6.5 or more, so one mass stands for them only roughly. So heavy a carrier, with so short a length, may really be a small polaron, which this model doesn't describe. None of these numbers for the holes counts as a value, since the crystal would distort, and since their band is so far from a parabola that the fitted conductivity mass may be far too light, and since in r²SCAN another valley, or a flat stretch of the band, lies within 0.05 eV of their edge, and the model leaves that out.", "The remaining notes are on the crystal's structure and ground state.", "The crystal lies 26 meV per atom above another structure of this formula, one from Alexandria in space group P2_1/m."]}, "run_times": {"this_property": ["r²SCAN DFPT Γ-point phonons, permittivity and Born charges with their ground state (26 atoms, 45 k-points, further k-points of its own for the field's response): 89 s on 16 vCPUs (AMD EPYC).", "r²SCAN single point with band energies, 5 runs (26 atoms, 36 k-points): from 8 s (bands at 22 k-points) to 24 s (bands at 105 k-points) on 16 vCPUs (AMD EPYC), summing to 75 s.", "Together these used 44 vCPU-minutes."]}}